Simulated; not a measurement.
{"material": "amorphous Si₅₆B₂₂P₂₂ oxide", "family": "silicate glasses and oxynitrides", "design": {"base": "Si", "second": "B", "second_percent": 22, "third": "P", "third_percent": 22, "fourth": null, "fourth_percent": 0, "nitrogen": 0}, "nominal_atomic_percent": {"B": 7.33, "O": 66.67, "P": 7.33, "Si": 18.67}, "method": "The learned potential PET-MAD-S 1.6 cooled 6 melts of about 98 atoms (starting temperature 4200 to 4500 K) at 120 K/ps, with its pressure corrected to DFT's, to 45% of their starting temperature, and then to 300 K in a few ps. r²SCAN+rVV10 then relaxed each glass's atoms and volume at 0 K. Springs kept the hot anions from pairing. So fast a quench leaves more disorder than a real glass has, and the composition may really crystallise or unmix. VASP then calculated the cells in r²SCAN+rVV10 at one k-point, without spin. A cell counts as relaxed if no force is over 0.15 eV/Å. A learned potential proposes how the ions follow a strain or a field, and directions in which it slides are pinned. That can leave one cell's modulus a fifth too high. The moduli are Voigt's averages, an upper bound. Neighbours are counted within 1.32 times the cation's usual distance to its three nearest anions, and their means are over the cations. The mean bond length averages each kind of bond's median. The formation energy is from the elements' crystals and molecules, whose runs had their own cutoff and k-meshes, with no correction. The electrons' responses are plain r²SCAN's. The spectrum is of independent electrons on a finer mesh, with the empty bands raised by HSE06's shift. Tauc's line is fitted where α is 30,000 to 200,000 per cm, and no gap is given where it ends well below the cells' lowest transitions. The index is at 633 nm, from ε∞ in a finite field, with that spectrum's dispersion.", "check_against_measurements": {"summary": "Against measurements on dense films and bulk glasses of oxides and oxynitrides, this method's mean error, and its root-mean-square error in a change, were: density 1% low and 5% (45 cases); Young's modulus 18% low and 21% (29 cases); index 1% high and 3% (34 cases); dielectric constant κ 3% low and 37% (76 cases); Tauc gap 13% low and 23% (31 cases, and 1 with no value). Over amorphous materials of all sorts, they were 1% high and 2% for 50 bond lengths, and 1% high and 13% for 53 coordination numbers. No formation energy or thermal conductivity was compared.", "properties": {"density": {"bar": "met", "least_change_taken_as_resolved": "12%"}, "Young's modulus": {"bar": "missed, with an error in a change of 21% (23% among films), against a bar of 11% and 64% for predicting no change", "least_change_taken_as_resolved": "26%"}, "refractive index": {"bar": "missed, with an error in a change of 4.1% among films, against a bar of 3.5% and 19% for predicting no change", "least_change_taken_as_resolved": "7%"}, "dielectric constant κ": {"bar": "missed, with an error in a change of 37% (45% among films), against a bar of 15% and 90% for predicting no change", "least_change_taken_as_resolved": "57%"}, "Tauc gap": {"bar": "missed, with an error in a change of 23%, against a bar of 9% and 39% for predicting no change", "least_change_taken_as_resolved": "26%"}, "mean bond length": {"bar": "missed, with an error in a change of 2.7% among films, against a bar of 2% and 22% for predicting no change", "least_change_taken_as_resolved": "4%"}, "mean coordination number": {"bar": "missed, with an error in a change of 13% (15% among films), against a bar of 10% and 69% for predicting no change", "least_change_taken_as_resolved": "17%"}}}, "density_g_per_cm3": {"mean": 2.202, "standard_error": 0.051, "cells": 6}, "youngs_modulus_gpa": {"mean": 51.171, "standard_error": 3.038, "cells": 6}, "refractive_index": {"mean": 1.473, "standard_error": 0.017, "cells": 4}, "static_dielectric_constant": {"mean": 3.91, "standard_error": 0.152, "cells": 4}, "tauc_gap_ev": {"mean": 7.859, "standard_error": 0.055, "cells": 4}, "mean_coordination": {"mean": 3.832, "standard_error": 0.015, "cells": 6}, "mean_bond_length_angstrom": {"mean": 1.558, "standard_error": 0.002, "cells": 6}, "formation_energy_ev_per_atom": {"mean": -2.701, "standard_error": 0.006, "cells": 6}, "reuss_lower_bound_on_youngs_modulus_gpa": 42.364, "neighbours": {"B": {"O": {"number": 3.186, "median_distance_angstrom": 1.374}}, "O": {"B": {"number": 0.349, "median_distance_angstrom": 1.374}, "P": {"number": 0.439, "median_distance_angstrom": 1.549}, "Si": {"number": 1.128, "median_distance_angstrom": 1.619}}, "P": {"O": {"number": 4.0, "median_distance_angstrom": 1.549}}, "Si": {"O": {"number": 4.018, "median_distance_angstrom": 1.619}}}, "spectrum": {"note": "Near and below the gap it includes the defect states that so fast a quench leaves.", "photon_energy_ev": [6.9, 7.4, 7.9, 8.4, 8.9, 9.4, 9.9, 10.4, 10.9], "epsilon_2": [0.009, 0.028, 0.066, 0.104, 0.22, 0.474, 0.919, 1.382, 1.698]}, "notes_on_the_results": {"remarks": ["HSE06's highest filled and lowest empty levels at Γ, which may be a defect's, lie 6.45, 6.73, 5.64, 5.74 eV apart in the cells. It puts the six levels on each side of the gap 1.12 eV further apart, on average, than r²SCAN does.", "Tauc's line is fitted to the cells' mean r²SCAN spectrum of independent electrons, raised by that much, where α is 30,000 to 200,000 cm⁻¹. α first reaches 10,000 cm⁻¹ at 7.75 eV and 100,000 cm⁻¹ at 9.25 eV.", "The cells' own indices are 1.427, 1.496, 1.502, 1.465, and those cells' mean density is 2.208 g/cm³."]}, "run_times": ["melt and quench on the learned potential PET-MAD-S 1.6 (with VASP's single points, to correct its pressure), 6 runs (96 to 102 atoms): 4,456 to 8,124 s each on 4 vCPUs (AMD EPYC, Intel Xeon).", "r²SCAN+rVV10 relaxation in VASP, 6 runs (96 to 102 atoms): 275 to 678 s each on 16 vCPUs (AMD EPYC, Intel Xeon).", "r²SCAN response to a field in VASP, 4 runs (96 to 102 atoms): 1,501 to 2,157 s each on 16 vCPUs (AMD EPYC).", "r²SCAN response to a field in VASP (again, by damped steps, as the Born charges had missed their sum rule), 2 runs (99 atoms): 1,676 to 3,863 s each on 16 vCPUs (AMD EPYC).", "r²SCAN+rVV10 force constants in VASP, 4 runs (96 to 102 atoms): 467 to 969 s each on 16 vCPUs (AMD EPYC).", "r²SCAN+rVV10 elastic constants in VASP, 6 runs (96 to 102 atoms): 670 to 2,261 s each on 16 vCPUs (AMD EPYC, Intel Xeon).", "HSE06 levels in VASP, 4 runs (96 to 102 atoms): 111 to 194 s each on 16 vCPUs (AMD EPYC, Intel Xeon).", "r²SCAN optical spectrum in VASP, 4 runs (96 to 102 atoms): 578 to 801 s each on 16 vCPUs (AMD EPYC, Intel Xeon)."]}